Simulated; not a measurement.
{"formula": "Cu3Al", "space_group": "P6_3/mmc", "property": "phonon-limited electrical resistivity", "method": {"name": "Harmonic phonons and their coupling to the electrons by linear response in r²SCAN, without spin–orbit coupling, and then the Boltzmann equation, whose result our own script scales to the converged plasma energy", "program": "dft", "known_error": "In our tests it gave 0.35 to 1.6 times the measured resistivities of 37 compounds, and typically 0.85 times."}, "notes": ["The mesh of phonons stands for a supercell 13 Å wide. The electrons' smearing of 0.4 eV, with which the phonons were calculated, can hide a weak charge-density wave. For the sums over the Fermi surface, the phonons and their coupling were interpolated onto a much denser mesh.", "The resistivity that is given without an axis is the inverse of the conductivity's mean over directions, the mean free path is a mean too, and the plasma energy a root mean square.", "In our tests on 20 superconductors, λ in r²SCAN was typically 1.5 times the value inferred from experiment."], "caution": "Some of these results are doubtful; see the notes after them.", "structure": {"cell": {"a": 5.158, "c": 4.187}, "sites": [["Cu", "6h", 0.8344, 0.6688, 0.25], ["Al", "2c", "1/3", "2/3", 0.25]], "relaxed_in": "r²SCAN", "starting_structure": "a calculated one from the Materials Project"}, "values": {"resistivity_300K_microohm_cm": 4.3, "resistivity_by_axis_300K_microohm_cm": {"a": 5.0, "c": 3.4}, "resistivity_rise_300K_percent_per_K": 0.37, "resistivity_77K_microohm_cm": 0.59, "resistivity_of_8nm_wire_along_best_of_three_axes_300K_microohm_cm": 12, "current_weighted_mean_free_path_300K_nm": 20, "drude_lifetime_300K_fs": 17, "electronic_thermal_conductivity_by_wiedemann_franz_300K_W_per_m_K": 170, "plasma_energy_eV": 8.2, "plasma_energy_by_axis_eV": {"a": 7.7, "c": 9.2}, "root_mean_square_fermi_speed_1e6_m_per_s": 1.01, "states_of_both_spins_at_fermi_level_per_eV_per_atom": 0.31, "electron_phonon_coupling_lambda": 0.27, "transport_electron_phonon_coupling": 0.27, "phonon_energy_below_which_half_of_the_transport_coupling_lies_meV": 18, "phonon_energy_below_which_half_of_the_resistivity_at_77K_lies_meV": 16}, "ground_state": {"method": "r²SCAN", "program": "dft", "energy_above_hull_meV_per_atom": 0, "magnetic_order": "none"}, "notes_on_the_results": {"notes": ["In μΩ cm, the resistivity is 1207 times the transport coupling, λ_tr, over the square of the plasma energy in eV, times 0.94 for how fully 300 K excites the phonons, and times 0.97 for the rest: the current favours the states that scatter least, and the bands change within kT of the Fermi level. The rise with temperature and the value at 77 K are by Ziman's formula, which at 77 K lay 10 to 80% above the full Boltzmann equation in our tests.", "The wire is a square one along c, the best of three directions at right angles, whose walls scatter every electron diffusely. Wires in other directions may differ: in our two tests on cubic metals, they gave up to 7% more in NiAl, and about twice as much in ReO₃.", "The mean free path isn't scaled to the converged plasma energy, and its convergence with the mesh for the Fermi surface wasn't checked. With an eighth of the points on the mesh for the Fermi surface, the resistivity comes out 3% lower, and changes by up to 3% along single directions, and the wire's differs by under 1%. The full mesh's density of states is within 3% of the converged one. The phonons' own mesh wasn't refined. The phonons were calculated directly at none of the wavevectors that would double the primitive cell, so an instability there could be missed."]}, "run_times": {"this_property": ["r²SCAN single point, 2 runs (8 atoms): 6 s (150 k-points) and 12 s (1,200 k-points) on 4 vCPUs (AMD EPYC).", "r²SCAN relaxation (8 atoms, 441 k-points, 5 steps): 10 s on 4 vCPUs (AMD EPYC).", "r²SCAN DFPT electron–phonon coupling with its ground state, Boltzmann resistivity and Eliashberg equations (8 atoms, 9×9×9 k-mesh, 3×3×3 q-mesh, 20×20×20 fine k- and q-mesh): 5.8 min on 60 vCPUs (AMD EPYC).", "Together these used 5.8 vCPU-hours."]}}